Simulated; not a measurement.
{"formula": "BaPd6In12", "space_group": "R-3m", "property": "Bader charges", "method": {"name": "r²SCAN, with Bader's analysis of the density", "program": "our DFT code", "known_error": "In our tests on over 100 crystals, our DFT code's and VASP's mean charges of an element differed by 0.01 e in the median, and by about 0.3 e at most, in perchlorates, where our DFT code's match a calculation with all the electrons."}, "notes": ["Sites are numbered by element in the order of the structure's list, and are given only where an element's atoms differ by 0.05 e or more.", "A Bader charge is not an oxidation state: in a salt it's usually smaller, and in an alloy it also counts how the atoms share the space.", "Our own script averages the atoms' charges, and gives any maximum of the density on a bond between two like atoms of a non-metal or metalloid to those atoms.", "Electrons between the atoms, as in an electride, count as an atom's unless the density has a maximum there."], "structure": {"cell": {"a": 12.441, "c": 9.515}, "sites": [["Ba", "3a", 0, 0, 0], ["Pd", "18h", 0.1426, 0.8574, 0.5863], ["In", "18g", 0.3813, 0, 0.5], ["In", "18h", 0.0864, 0.9136, 0.3311]], "relaxed_in": "r²SCAN", "starting_structure": "a calculated one from the Alexandria database"}, "values": {"mean_charges_e": {"Ba": 1.3, "Pd": -0.82, "In": 0.3}, "charges_of_unlike_sites_e": {"In1": 0.36, "In2": 0.24}, "mean_basin_volumes_Å3": {"Ba": 30.7, "Pd": 21.8, "In": 22.0}}, "ground_state": {"method": "r²SCAN", "program": "our DFT code", "energy_above_hull_meV_per_atom": 70, "magnetic_order": "none"}, "run_times": {"this_property": ["Our DFT code, r²SCAN single point with Bader charges (19 atoms, 208 k-points): 21 s on 16 vCPUs (Intel Xeon)."]}}